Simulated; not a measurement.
{"formula": "Mg3CdTe4", "space_group": "P-43m", "property": "a dopant's or impurity's charge states, levels and formation energy", "of": {"defect": "As on Cd's site"}, "series": ["Guests on Cd's site in Mg3CdTe4 (P-43m)", "As on Cd's site in different crystals"], "results": {"r²SCAN+rVV10": {"method": {"name": "r²SCAN+rVV10 supercell at one k-point, searched from several starting structures in PBEsol, corrected for its size, and set against HSE06's band edges, with the energies of the states that are stable or nearly so from a larger supercell of 96 atoms", "program": "VASP 6.6.1 for the supercells and the alignment of the band edges, and our DFT code for the host's permittivities, gap in HSE06 and competing phases, with our own scripts for the search, the relaxations and the size correction", "known_error": "As it's run here, against 16 measured levels of s and p elements on a site (12 in Si or Ge), this method was 0.09 eV off on average, or 7% of the gap (34% at worst), where guessing mid-gap is 31% off. That passed our mark. It gave no value for 2 more. The tests of the method as it's run here weren't blind: the calculation, and our rules for which values count, were refined after results on those cases had been seen, though nothing was fitted to them. Formation energies were checked only for 8 interstitial 3d metals in Si, and were 0.43 eV (16%) from measured ones on average, and mostly too low.", "formation_energies": "They are VASP's, all raised by 0.01 eV, which is our DFT code's difference from it on single points at a charge of +1, each with its own elements. That is because VASP's PAW files here are lighter."}, "values": {"host_band_gap_in_HSE06_eV": 2.75, "stable_charges": [1, 0, -1], "further_charges_may_be_stable": true, "transition_levels": [{"charges": "+1/0", "above_valence_band_eV": 1.62, "below_conduction_band_eV": 1.13}, {"charges": "0/-1", "above_valence_band_eV": 2.05, "below_conduction_band_eV": 0.7}], "formation_energy_with_fermi_level_at_valence_band_top_eV": {"+1": 0.12, "0": 1.75, "-1": 3.8, "-2": 6.58, "-3": 9.63}, "formation_energy_with_fermi_level_in_mid_gap_eV": 1.5, "growth_for_these_energies": {"favours_the_defect": "most", "chemical_potentials_from_elements_at_0_K_eV": {"As": 0.0, "Cd": -0.94}, "in_equilibrium_with": ["elemental As", "solid CdTe from the Materials Project", "solid MgTe₂ from the Materials Project", "solid MgTe from the Materials Project"]}, "unpaired_electrons": {"+1": 0, "0": 1, "-1": 0}, "capture_of_a_carrier": {"charge_before": 0, "captures": "hole", "zero_phonon_line_eV": 1.62, "relaxation_energy_eV": 0.8, "mean_phonon_energy_meV": 17, "huang_rhys_factor": 48.4, "classical_barrier_to_nonradiative_capture_eV": 0.21, "emission_peak_if_radiative_eV": 0.82, "emission_width_at_300_K_eV": 0.49}}, "bader_charges": {"method": "Bader's partition of r²SCAN+rVV10's density in our DFT code, on VASP's structures and spins, in units of e. They are usually much smaller than formal charges.", "by_the_cell's_charge": {"+2": {"guest": 0.23, "atom_that_it_replaces": 0.62, "nearest_neighbours": [{"element": "Te", "count": 4, "mean_charge": -0.92, "in_the_perfect_crystal": -1.36}]}, "+1": {"guest": 0.31, "atom_that_it_replaces": 0.62, "nearest_neighbours": [{"element": "Te", "count": 4, "mean_charge": -1.1, "in_the_perfect_crystal": -1.36}]}, "0": {"guest": 0.16, "atom_that_it_replaces": 0.62, "nearest_neighbours": [{"element": "Te", "count": 4, "mean_charge": -1.24, "in_the_perfect_crystal": -1.36}]}, "−1": {"guest": -0.2, "atom_that_it_replaces": 0.62, "nearest_neighbours": [{"element": "Te", "count": 3, "mean_charge": -1.26, "in_the_perfect_crystal": -1.36}]}}}, "second_code": {"method": "Our DFT code repeated the stable states in r²SCAN+rVV10 as single points on VASP's structures and spins, with its own PAW files and its own energies of the elements. It then searched each for a lower electronic state, with the spin free and the atoms held. The structures, the band edges, any change in a larger supercell and any hydrogen-like estimate are taken from the first calculation, so those aren't checked.", "levels_above_valence_band": {"(+1/0)": {"VASP_eV": 1.62, "dft_eV": 1.63, "difference_as_percent_of_the_gap": 0.3}, "(0/−1)": {"VASP_eV": 2.05, "dft_eV": 2.06, "difference_as_percent_of_the_gap": 0.0}}, "formation_energy_from_the_elements_in_mid_gap": {"VASP_eV": 2.43, "dft_eV": 2.44, "difference_as_percent": 0.7}, "search_by_charge": {"+2": "It found no state more than 0.05 eV lower.", "+1": "It found no state more than 0.05 eV lower.", "0": "It found no state more than 0.05 eV lower.", "−1": "It found no state more than 0.05 eV lower."}}, "g0w0": {"method": "Our DFT code ran G₀W₀ from r²SCAN, without spin–orbit coupling, on the host's own cell, with a k-mesh of 3×3×3, and on the defect's closed shells, with the supercell's 48 sites and one k-point. A closed shell's quasiparticle gives the level with the atoms held, and our own code corrects that for the cell's size, taking its charge as a point. VASP's energy of the relaxation that follows is added where an electron leaves, and subtracted where one arrives. A level that takes several electrons at once is the mean of its steps. These levels weren't converged in the cell's size or checked against measurements, and a d or f level can depend strongly on the functional from which G₀W₀ starts.", "host's_gap_eV": 3.29, "levels": {"(+1/0)": {"r²SCAN+rVV10's_level_as_percent_of_HSE06's_gap": 59, "G₀W₀'s_level_above_its_valence_band_eV": 2.0, "as_percent_of_its_gap": 61, "steps": [{"from_charge": 1, "to_charge": 0, "G₀W₀'s_level_with_the_atoms_held_eV": 2.75, "r²SCAN+rVV10's_relaxation_energy_eV": 0.73, "change_in_a_larger_supercell_eV": -0.02}]}, "(0/−1)": {"r²SCAN+rVV10's_level_as_percent_of_HSE06's_gap": 75, "G₀W₀'s_level_above_its_valence_band_eV": 2.4, "as_percent_of_its_gap": 73, "steps": [{"from_charge": -1, "to_charge": 0, "G₀W₀'s_level_with_the_atoms_held_eV": 2.01, "r²SCAN+rVV10's_relaxation_energy_eV": 0.39}]}}}}, "HSE06": {"method": {"name": "HSE06 supercell at one k-point, with the atoms relaxed from where r²SCAN+rVV10 left them after a search in PBEsol, and corrected for its size, with r²SCAN+rVV10's changes of energy in a larger supercell of 96 atoms", "program": "Our DFT code, after the semilocal runs in VASP 6.6.1, with our own scripts for the search, the relaxations and the size correction", "known_error": "As it's run here, against 18 measured levels of s and p elements on a site (13 in Si or Ge), this method was 0.08 eV off on average, or 9% of the gap (36% at worst), and mostly too high, where guessing mid-gap is 32% off. That passed our mark. The tests of the method as it's run here weren't blind: the calculation, and our rules for which values count, were refined after results on those cases had been seen, though nothing was fitted to them."}, "values": {"host_band_gap_eV": 2.75, "stable_charges": [1, 0, -1], "further_charges_may_be_stable": true, "transition_levels": [{"charges": "+1/0", "above_valence_band_eV": 1.61, "below_conduction_band_eV": 1.14}, {"charges": "0/-1", "above_valence_band_eV": 1.98, "below_conduction_band_eV": 0.77}], "capture_of_a_carrier": {"charge_before": 0, "captures": "hole", "zero_phonon_line_eV": 1.61, "relaxation_energy_eV": 0.91, "mean_phonon_energy_meV": 17, "huang_rhys_factor": 53.4, "classical_barrier_to_nonradiative_capture_eV": 0.14, "emission_peak_if_radiative_eV": 0.7, "emission_width_at_300_K_eV": 0.52}}}, "DD-RSH-CAM": {"method": {"name": "DD-RSH-CAM supercell at one k-point, with the atoms relaxed from where r²SCAN+rVV10 left them after a search in PBEsol, and corrected for its size, with r²SCAN+rVV10's changes of energy in a larger supercell of 96 atoms", "program": "Our DFT code, after the semilocal runs in VASP 6.6.1, with our own scripts for the search, the relaxations and the size correction", "known_error": "As it's run here, against 16 measured levels of s and p elements on a site (13 in Si or Ge), this method was 0.10 eV off on average, or 10% of the gap (42% at worst), and mostly too high, where guessing mid-gap is 31% off. That passed our mark. It gave no value for 2 more. The tests of the method as it's run here weren't blind: the calculation, and our rules for which values count, were refined after results on those cases had been seen, though nothing was fitted to them."}, "values": {"host_band_gap_eV": 3.36, "stable_charges": [1, 0, -1, -2, -3], "further_charges_may_be_stable": true, "transition_levels": [{"charges": "+1/0", "above_valence_band_eV": 1.89, "below_conduction_band_eV": 1.46}, {"charges": "0/-1", "above_valence_band_eV": 2.31, "below_conduction_band_eV": 1.05}, {"charges": "-1/-2", "above_valence_band_eV": 3.14, "below_conduction_band_eV": 0.22}, {"charges": "-2/-3", "above_valence_band_eV": 3.33, "below_conduction_band_eV": 0.02}], "capture_of_a_carrier": {"charge_before": 0, "captures": "hole", "zero_phonon_line_eV": 1.89, "relaxation_energy_eV": 0.95, "mean_phonon_energy_meV": 17, "huang_rhys_factor": 55.1, "classical_barrier_to_nonradiative_capture_eV": 0.23, "emission_peak_if_radiative_eV": 0.94, "emission_width_at_300_K_eV": 0.53}}}}, "agreement": "The functionals r²SCAN+rVV10, HSE06 and DD-RSH-CAM agree that this defect can turn positive (a donor level) or negative (an acceptor level), but not on its charges: in r²SCAN+rVV10 and HSE06 it is stable at a charge of +1, 0 and −1; in DD-RSH-CAM at +1, 0, −1, −2 and −3. A level counts here however deep it is, and needn't dope the crystal. Further charges may be stable in each. Of the levels that can be compared, (0/−1) differs most: r²SCAN+rVV10, HSE06 and DD-RSH-CAM put it 75%, 72% and 69% of the way up their gaps, and differ by 6% of the gap. These results aren't independent: the hybrids start from r²SCAN+rVV10's structures and spins, or from each other's, and try no other charge, and r²SCAN+rVV10 takes HSE06's band edges.", "formation_energy_from_the_elements_in_mid_gap": {"about": "The guest comes from its element at 0 K, and any atom that it replaces returns to its own, so no compound limits their chemical potentials. The Fermi level is in the middle of HSE06's gap, and each method has its own lowest charge there. The elements have r²SCAN's structures and magnetic orders in each method, but for weak moments and moves worth under 0.05 eV, and any change that r²SCAN found in a larger supercell is added in each. Unless it's noted otherwise, the r²SCAN and rev-vdW-DF2 values are VASP's, shifted by our DFT code's difference from it on single points in r²SCAN. The HSE06 value comes from the same code and supercells as its levels, with no dispersion forces. The rev-vdW-DF2 value comes from single points in VASP on r²SCAN's structures and spins, at each charge within 0.5 eV of the lowest in r²SCAN. HSE06's and rev-vdW-DF2's formation energies haven't been checked against measurements.", "r²SCAN+rVV10": {"program": "VASP, shifted towards our DFT code", "charge": 1, "energy_eV": 2.44}, "HSE06": {"program": "our DFT code", "charge": 1, "energy_eV": 2.59, "by_charge_with_fermi_level_at_valence_band_top_eV": {"+1": 1.22, "0": 2.83, "−1": 4.81}}, "rev-vdW-DF2": {"program": "VASP, shifted towards our DFT code", "charge": 1, "energy_eV": 1.98}, "agreement": {"on_the_sign": "they agree", "spread_eV": 0.61, "spread_as_percent_of_the_mean_size": 26}}, "explaining_quantities": {"about": "These are for the first supercell, and the charges that came out stable, except those whose energy is only an estimate. Each functional relaxes from the last one's structure, and stops once it's predicted to gain under 8 meV more (16 in r²SCAN, after its first step), so distances may be a few hundredths of an Å off its own minimum, or still the last one's. One k-point can split bonds that should be equal, by as much as 6% for a soft centre in a narrow gap, and so a splitting of that size doesn't show a real distortion. A guest's move off its site may be false too. Orbitals are Kohn–Sham ones at the supercell's one k-point, which misses the band edges, and count from that functional's own valence-band top with no correction for the cell's charge, so they aren't transition levels. The nearest atoms needn't all be bonded.", "host_band_edges_on_r²SCAN+rVV10's_structure_with_the_mean_potentials_aligned": {"r²SCAN+rVV10": {"valence_band_top_eV": 0.0, "conduction_band_bottom_eV": 2.4}, "HSE06": {"valence_band_top_eV": -0.29, "conduction_band_bottom_eV": 2.46}}, "host_static_permittivity_in_r²SCAN_principal_values": [7.9, 7.9, 7.9], "r²SCAN+rVV10": {"moments_and_shares": "within VASP's atomic spheres", "nearest_atoms_of_the_replaced_atom_Å": {"Te": [2.83, 2.83, 2.83, 2.83]}, "by_charge": {"+2": {"is_settled": false, "no_atom_moved_in_this_functional": true, "nearest_atoms_Å": {"Te": [2.75, 2.75, 2.75, 2.76]}, "guest_off_its_site_Å": 0.01, "largest_move_of_a_host_atom_Å": 0.1, "the_cell's_moment_μB": 1, "moment_on_the_guest_μB": 0.04, "highest_filled_orbital": {"eV": -0.15, "percent_on_the_guest": 14}, "lowest_empty_orbital": {"eV": 0.21, "percent_on_the_guest": 16}}, "+1": {"no_atom_moved_in_this_functional": true, "nearest_atoms_Å": {"Te": [2.78, 2.83, 2.83, 2.84]}, "guest_off_its_site_Å": 0.03, "largest_move_of_a_host_atom_Å": 0.08, "the_cell's_moment_μB": 0, "highest_filled_orbital": {"eV": 0.17, "percent_on_the_guest": 14}, "lowest_empty_orbital": {"eV": 2.06, "percent_on_the_guest": 46}}, "0": {"no_atom_moved_in_this_functional": true, "nearest_atoms_Å": {"Te": [2.8, 2.81, 2.83, 3.24]}, "guest_off_its_site_Å": 0.64, "largest_move_of_a_host_atom_Å": 0.23, "the_cell's_moment_μB": 1, "moment_on_the_guest_μB": 0.32, "highest_filled_orbital": {"eV": 0.99, "percent_on_the_guest": 48}, "lowest_empty_orbital": {"eV": 2.02, "percent_on_the_guest": 58}}, "-1": {"no_atom_moved_in_this_functional": true, "nearest_atoms_Å": {"Te": [2.81, 2.84, 2.84], "Mg": [3.5]}, "guest_off_its_site_Å": 1.13, "largest_move_of_a_host_atom_Å": 0.26, "the_cell's_moment_μB": 0, "highest_filled_orbital": {"eV": 1.47, "percent_on_the_guest": 57}, "lowest_empty_orbital": {"eV": 2.89, "percent_on_the_guest": 36}}}}, "HSE06": {"moments_and_shares": "Hirshfeld's and Voronoi's, in our DFT code", "nearest_atoms_of_the_replaced_atom_Å": {"Te": [2.83, 2.83, 2.83, 2.83]}, "by_charge": {"+2": {"is_settled": false, "nearest_atoms_Å": {"Te": [2.71, 2.71, 2.71, 2.72]}, "guest_off_its_site_Å": 0.01, "largest_move_of_a_host_atom_Å": 0.13, "the_cell's_moment_μB": 1, "moment_on_the_guest_μB": 0.05, "highest_filled_orbital": {"eV": 0.06, "percent_on_the_guest": 11}, "lowest_empty_orbital": {"eV": 0.72, "percent_on_the_guest": 12}}, "+1": {"nearest_atoms_Å": {"Te": [2.76, 2.79, 2.79, 2.79]}, "guest_off_its_site_Å": 0.01, "largest_move_of_a_host_atom_Å": 0.08, "the_cell's_moment_μB": 0, "highest_filled_orbital": {"eV": 0.33, "percent_on_the_guest": 11}, "lowest_empty_orbital": {"eV": 2.57, "percent_on_the_guest": 37}}, "0": {"nearest_atoms_Å": {"Te": [2.78, 2.79, 2.81, 3.28]}, "guest_off_its_site_Å": 0.65, "largest_move_of_a_host_atom_Å": 0.2, "the_cell's_moment_μB": 1, "moment_on_the_guest_μB": 0.58, "highest_filled_orbital": {"eV": 0.93, "percent_on_the_guest": 41}, "lowest_empty_orbital": {"eV": 2.39, "percent_on_the_guest": 51}}, "-1": {"nearest_atoms_Å": {"Te": [2.8, 2.82, 2.83], "Mg": [3.51]}, "guest_off_its_site_Å": 1.15, "largest_move_of_a_host_atom_Å": 0.2, "the_cell's_moment_μB": 0, "highest_filled_orbital": {"eV": 1.45, "percent_on_the_guest": 48}, "lowest_empty_orbital": {"eV": 3.36, "percent_on_the_guest": 27}}}}, "DD-RSH-CAM": {"moments_and_shares": "Hirshfeld's and Voronoi's, in our DFT code", "nearest_atoms_of_the_replaced_atom_Å": {"Te": [2.84, 2.84, 2.84, 2.84]}, "by_charge": {"+2": {"is_settled": false, "nearest_atoms_Å": {"Te": [2.69, 2.69, 2.7, 2.7]}, "guest_off_its_site_Å": 0.01, "largest_move_of_a_host_atom_Å": 0.15, "the_cell's_moment_μB": 1, "moment_on_the_guest_μB": 0.05, "highest_filled_orbital": {"eV": 0.15, "percent_on_the_guest": 12}, "lowest_empty_orbital": {"eV": 1.3, "percent_on_the_guest": 12}}, "+1": {"nearest_atoms_Å": {"Te": [2.75, 2.78, 2.78, 2.78]}, "guest_off_its_site_Å": 0.01, "largest_move_of_a_host_atom_Å": 0.1, "the_cell's_moment_μB": 0, "highest_filled_orbital": {"eV": 0.43, "percent_on_the_guest": 11}, "lowest_empty_orbital": {"eV": 3.14, "percent_on_the_guest": 36}}, "0": {"nearest_atoms_Å": {"Te": [2.77, 2.78, 2.81, 3.28]}, "guest_off_its_site_Å": 0.65, "largest_move_of_a_host_atom_Å": 0.2, "the_cell's_moment_μB": 1, "moment_on_the_guest_μB": 0.6, "highest_filled_orbital": {"eV": 0.92, "percent_on_the_guest": 40}, "lowest_empty_orbital": {"eV": 2.96, "percent_on_the_guest": 51}}, "-1": {"nearest_atoms_Å": {"Te": [2.79, 2.82, 2.82], "Mg": [3.52]}, "guest_off_its_site_Å": 1.14, "largest_move_of_a_host_atom_Å": 0.2, "the_cell's_moment_μB": 0, "highest_filled_orbital": {"eV": 1.51, "percent_on_the_guest": 47}, "lowest_empty_orbital": {"eV": 3.96, "percent_on_the_guest": 27}}, "-2": {"nearest_atoms_Å": {"Te": [2.65, 3.14], "Mg": [2.73, 2.75]}, "guest_off_its_site_Å": 2.0, "largest_move_of_a_host_atom_Å": 1.17, "the_cell's_moment_μB": 1, "moment_on_the_guest_μB": 0.65, "highest_filled_orbital": {"eV": 1.1, "percent_on_the_guest": 40}, "lowest_empty_orbital": {"eV": 3.12, "percent_on_the_guest": 53}}, "-3": {"nearest_atoms_Å": {"Mg": [2.56, 2.57], "Te": [2.69, 3.28]}, "guest_off_its_site_Å": 1.99, "largest_move_of_a_host_atom_Å": 1.42, "the_cell's_moment_μB": 0, "highest_filled_orbital": {"eV": 1.85, "percent_on_the_guest": 49}, "lowest_empty_orbital": {"eV": 4.31, "percent_on_the_guest": 1}}}}}, "structure": {"host": {"relaxed_in": "r²SCAN+rVV10", "relaxed_by": "our DFT code", "cell": {"a": 6.458}, "sites": [["Mg", "3c", 0, 0.5, 0.5], ["Cd", "1a", 0, 0, 0], ["Te", "4e", 0.2529, 0.2529, 0.2529]], "starting_structure": "an ordered model of a disordered alloy, made by putting other elements into a structure from the Materials Project or the Crystallography Open Database and relaxing it with the learned potential PET-OMat"}, "defect_in_r²SCAN+rVV10": {"supercell_vectors_Å": [[6.458, -6.458, 6.458], [6.458, -6.458, -6.458], [6.458, 12.917, 0.0]], "the_16_nearest_atoms_from_the_guest_by_charge_Å": {"+2, not settled": [["Te", -1.59, -1.58, 1.58], ["Te", 1.59, 1.58, 1.59], ["Te", -1.59, 1.59, -1.58], ["Te", 1.59, -1.6, -1.58], ["Mg", 3.25, 0.09, -3.23], ["Mg", -3.26, -0.09, -3.23], ["Mg", 0.09, 3.26, -3.23], ["Mg", -0.1, -3.25, -3.24], ["Mg", 0.07, -3.26, 3.24], ["Mg", 3.26, 3.25, -0.07], ["Mg", -3.28, -3.24, -0.08], ["Mg", 3.27, -0.07, 3.25], ["Mg", -3.27, 0.08, 3.25], ["Mg", -0.07, 3.28, 3.24], ["Mg", -3.26, 3.27, 0.09], ["Mg", 3.26, -3.27, 0.08]], "+1": [["Te", -1.61, -1.61, 1.6], ["Te", 1.6, -1.68, -1.61], ["Te", -1.68, 1.61, -1.61], ["Te", 1.62, 1.61, 1.69], ["Mg", 0.03, 3.22, -3.21], ["Mg", 3.23, 0.02, -3.21], ["Mg", 3.24, 3.23, 0.0], ["Mg", 0.03, -3.26, 3.24], ["Mg", -3.28, -0.08, -3.23], ["Mg", -3.26, 0.03, 3.25], ["Mg", -0.08, -3.28, -3.23], ["Mg", 3.24, -3.27, 0.06], ["Mg", -3.27, 3.24, 0.07], ["Mg", -0.06, 3.25, 3.27], ["Mg", -3.26, -3.26, -0.02], ["Mg", 3.25, -0.06, 3.28]], "0": [["Te", 2.08, -1.31, -1.33], ["Te", -1.3, 2.09, -1.35], ["Te", -1.32, -1.34, 2.11], ["Te", 1.87, 1.87, 1.88], ["Mg", -2.86, 0.35, -2.87], ["Mg", 0.37, -2.88, -2.87], ["Mg", -2.87, -2.89, 0.39], ["Mg", -2.86, 3.62, 0.4], ["Mg", 3.64, -2.87, 0.42], ["Mg", -2.87, 0.42, 3.65], ["Mg", 3.66, 0.42, -2.87], ["Mg", 0.42, -2.89, 3.65], ["Mg", 0.45, 3.66, -2.88], ["Te", -4.43, -1.28, -1.26], ["Te", -1.26, -4.45, -1.25], ["Te", -1.25, -1.27, -4.46]], "-1": [["Te", 2.39, -1.05, -1.04], ["Te", -1.03, 2.42, -1.07], ["Te", -1.01, -1.08, 2.43], ["Mg", -2.42, 0.53, -2.47], ["Mg", -2.44, -2.48, 0.55], ["Mg", 0.58, -2.49, -2.5], ["Te", 2.15, 2.14, 2.13], ["Te", -4.2, -1.01, -0.99], ["Te", -0.95, -4.25, -0.99], ["Te", -0.95, -0.99, -4.26], ["Mg", -2.55, 0.72, 3.89], ["Mg", -2.57, 3.9, 0.72], ["Mg", 3.91, -2.6, 0.72], ["Mg", 3.93, 0.7, -2.58], ["Mg", 0.77, -2.62, 3.89], ["Mg", 0.72, 3.93, -2.61]]}}}, "notes": {"on all the methods": ["Charges from +3 to −3 were calculated, in a supercell of 48 atoms whose images lie 11.2 Å apart. There, at one mean-value k-point, away from Γ, VASP relaxed 77 defect structures with PBEsol, and then, with r²SCAN+rVV10, the best at each charge that the defect held. A relaxation stops, often at its first step in the second functional, once it is predicted to gain under 4 meV more in the first or 8 meV in the second (16 after its first step), and that gain is counted. One that runs out of steps may have up to 50 meV left. The size correction (after Kumagai and Oba) uses a static permittivity of 7.9. Of the structures in PBEsol, 40 began from random distortions, at charges of +2, +1, 0, −1, −2 and −3. Where PBEsol left other forms near the best there, the lowest few were relaxed in r²SCAN+rVV10 too. Last, eleven in PBEsol began from the best structure of a nearby charge. That stage found no clearly lower state that is counted.", "Only the nearest neighbours are listed, so longer bonds may be left out.", "Every value leaves out spin–orbit coupling, which in r²SCAN+rVV10 narrows the host's gap by 0.26 eV (11%).", "The host was relaxed with its symmetry kept. On a coarser k-mesh that both codes took, VASP's gap with the supercell's PAW files differs from our DFT code's in HSE06 by −0.081 eV (−3.0%), and in DD-RSH-CAM by −0.085 eV (−2.5%). The conduction-band bottom is set by our DFT code's gap, so depths below it from VASP's cells would change by as much against VASP's own.", "DD-RSH-CAM's share of exact exchange comes from the electronic permittivity in r²SCAN, and wasn't made self-consistent. Fitted to the screening in the random-phase approximation on r²SCAN's bands, its inverse range is 1.11 Å⁻¹.", "The search can still miss a lower structure. In 91 settled defects of a random sample, twelve further random starting structures at each charge that they held lowered the least energy at some Fermi level by over 0.1 eV in 11, in r²SCAN's first supercell. The median of those falls was 0.4 eV (17% of the gap), and the largest 1.9 eV. Counting unstable charges too, 27 of 424 states fell by over 0.1 eV. This record's values include no such further random structures.", "To scale any error here, 0.1 eV is 3.6% of this crystal's gap in HSE06. The tests and other runs of ours that the methods' notes cite mostly used earlier builds of the programs."], "on r²SCAN+rVV10": ["Aligned by the mean electrostatic potential, HSE06's valence-band top lies 0.29 eV below r²SCAN+rVV10's, and its conduction-band bottom 0.06 eV above r²SCAN+rVV10's, whose gap is 2.40 eV with the supercell's settings. Unless it is said below, a deep level stays put while those edges move, so its depth changes by that edge's shift.", "With r²SCAN+rVV10, VASP also relaxed the states that are stable or nearly so in a larger supercell, of 96 atoms whose images lie 15.8 Å apart, and corrected them likewise. That changed their energies by −0.01 eV at +2, −0.02 eV at +1, −0.04 eV at 0, −0.04 eV at −1, +0.01 eV at −2 and +0.09 eV at −3. The results include those changes, while the structures and the relaxation that follows a capture are the first cell's. Any other charge takes the change of the nearest one that was repeated. Counting from the valence-band top, the first cell alone gave (+2/+1) at 0.02 eV; (+1/0) at 1.64 eV; (0/−1) at 2.05 eV; (−1/−2) at 2.74 eV. Not all of that is settled.", "At a charge of +2, with one unpaired electron and 74% of the atoms' spin on four Te, it has 4 Te at 2.75 Å, where Cd had 4 Te at 2.83 Å. At a charge of +1, it has 4 Te at 2.78 to 2.84 Å, where Cd had 4 Te at 2.83 Å. At a charge of 0, with one unpaired electron and 66% of the atoms' spin on one As, it has 4 Te at 2.80 to 3.24 Å, where Cd had 4 Te at 2.83 Å, and lies 0.6 Å off the site. At a charge of −1, it has 3 Te at 2.81 to 2.84 Å, where Cd had 4 Te at 2.83 Å (of which 1 Te is now 3.71 Å away), and lies 1.1 Å off the site.", "At a charge of −3 it or the atoms near it can rearrange, but the best such structure that was found misses being stable by 0.33 eV where it comes nearest: it has 2 Mg at 2.57 Å and 1 Te at 2.70 Å, where Cd had 4 Te at 2.83 Å (of which 3 Te are now 3.23 to 4.04 Å away), and lies 2.0 Å off the site, and one Te atom has moved 1.4 Å away from the defect's site.", "These energies put the crystal 1 meV per atom above its competing phases of other formulas, which is within the functional's error, so it is taken as level with them, which narrows the chemical potentials' range or fixes them.", "At a charge of 0 the defect can capture a hole from the valence-band top, which frees 1.62 eV. The atoms then move, by 7.5 amu^½ Å in mass-weighted distance, and give 0.80 eV to phonons, so the emission peaks at 0.82 eV. Of that relaxation, 0.07 eV is the correction for the cell's size, mostly for the ions' polarisation beyond it. The motion and its forces are only those within the cell. By the forces that set off that motion, the phonons' mean energy is 17 meV, and so the Huang–Rhys factor is 48. That makes the band 0.27 eV wide at half its height in the cold, and 0.49 eV at 300 K. The two states' parabolas cross 0.21 eV up, which is the classical barrier to capture without light. Any error in HSE06's gap passes into these energies. Stiff modes rule the phonons' mean energy, so the Huang–Rhys factor is a lower bound. In our tests of an earlier version of this method in GaN, emission peaks were 0.15 to 0.9 eV too low, or 4 to 26% of its gap.", "At a charge of +2 the last hole lies on the host, is repelled by the defect, and is bound by less than the valence-band top moves from r²SCAN to HSE06, so that charge isn't counted. Whether a charge more positive than +1 is stable isn't known, since that turns on an energy that this method can't give.", "These numbers aren't settled, and are only for information. With the Fermi level at the valence-band top, the formation energy came out at 0.64 eV at a charge of +3 and 0.11 eV at +2. Counted from the valence-band top, the runs put the level (+2/+1) at 0.01 eV.", "The size correction reaches 1.6 eV in the first supercell, so the energy at a charge of −3 is less sure. HSE06 often makes so wide a gap too narrow, by a few tenths of an eV or, in the widest, by over 2 eV, so levels may lie further from one edge or both than is given, and one just inside the true gap may be missed. The edges' error also passes into the formation energies of charged states, and of those with a shallow or localised carrier.", "The chemical potentials rest on energies at 0 K in r²SCAN+rVV10, by our DFT code, of the elements, the host and any competing phases, each relaxed within its symmetry and searched for lower magnetic states in small cells. Those phases were picked from lists of known and predicted crystals by earlier calculations and learned potentials' estimates, so one may have been missed. Unmeasured cells that seem to be only the host with a little of the guest weren't counted."], "on HSE06": ["Our DFT code then relaxed the perfect cell and seven of the defect's structures in HSE06, on the same lattice but without dispersion forces. The perfect cell's atoms hardly moved. The valence-band top and the gap of 2.75 eV are HSE06's by our DFT code for the crystal's own cell, whose atoms were relaxed likewise, but on a k-mesh and with its symmetry kept. That hardly changed the gap.", "A charge of +2 isn't counted, since in r²SCAN the last carrier at +2 lies on the host, and is repelled by the defect.", "At each structure's end our DFT code searched for a lower electronic state, with the net spin free. The atoms were held in that search, so it can miss a state that is lower only once they have moved. For the states that count it found none more than 0.03 eV lower.", "With r²SCAN+rVV10, VASP also relaxed the states that are stable or nearly so in a larger supercell, of 96 atoms whose images lie 15.8 Å apart, and corrected them likewise. That changed their energies by −0.01 eV at +2, −0.02 eV at +1, −0.04 eV at 0, −0.04 eV at −1, +0.01 eV at −2 and +0.09 eV at −3. HSE06 wasn't run in that cell, and its energies at those charges are given the same changes. Any other charge takes the change of the nearest one that was repeated.", "As the Fermi level rises through the gap, the defect's charge seems to go from +2 to +1, then 0, then −1. (+2/+1) isn't settled, and came out 0.02 eV above the valence-band top and 2.74 eV below the conduction-band bottom. (+1/0) lies 1.61 eV above the valence-band top and 1.14 eV below the conduction-band bottom. (0/−1) lies 1.98 eV above the valence-band top and 0.77 eV below the conduction-band bottom.", "Counting from the valence-band top, the study from r²SCAN+rVV10's energies, in the same gap, has (+2/+1) at 0.01 eV; (+1/0) at 1.62 eV; (0/−1) at 2.05 eV. Not all of that study's levels are settled.", "At a charge of +2, with one unpaired electron and 73% of the atoms' spin on four Te, it has 4 Te at 2.71 Å, where Cd had 4 Te at 2.83 Å. At a charge of +1, it has 4 Te at 2.76 to 2.79 Å, where Cd had 4 Te at 2.83 Å. At a charge of 0, with one unpaired electron and 58% of the atoms' spin on one As, it has 4 Te at 2.78 to 3.28 Å, where Cd had 4 Te at 2.83 Å, and lies 0.6 Å off the site. At a charge of −1, it has 3 Te at 2.80 to 2.83 Å, where Cd had 4 Te at 2.83 Å (of which 1 Te is now 3.78 Å away), and lies 1.1 Å off the site.", "At a charge of −3 it can rearrange, but the best such structure that was found misses being stable by 0.30 eV where it comes nearest: it has 2 Mg at 2.57 Å and 1 Te at 2.71 Å, where Cd had 4 Te at 2.83 Å (of which 3 Te are now 3.27 to 4.04 Å away), and lies 2.0 Å off the site, and one Te atom has moved 1.4 Å away from the defect's site.", "The defect's own relaxation in HSE06 gained 0.05 eV at +3, 0.02 eV at +2, 0.01 eV at +1, 0.01 eV at 0, 0.01 eV at −1, 0.01 eV at −2 and 0.01 eV at −3.", "At a charge of 0 the defect can capture a hole from the valence-band top, which frees 1.61 eV. The atoms then move, by 7.2 amu^½ Å in mass-weighted distance, and give 0.91 eV to phonons, so the emission peaks at 0.70 eV. Of that relaxation, 0.08 eV is the correction for the cell's size, mostly for the ions' polarisation beyond it. The motion and its forces are only those within the cell. By the forces that set off that motion, the phonons' mean energy is 17 meV, and so the Huang–Rhys factor is 53. That makes the band 0.29 eV wide at half its height in the cold, and 0.52 eV at 300 K. The two states' parabolas cross 0.14 eV up, which is the classical barrier to capture without light. Any error in HSE06's gap passes into these energies. Stiff modes rule the phonons' mean energy, so the Huang–Rhys factor is a lower bound. This hybrid's light, as it's calculated here, wasn't checked against measurement.", "That near the valence-band top, and at so high a charge, (+2/+1) may not lie in the gap at all, given the error of the correction for the cell's size.", "HSE06 often makes so wide a gap too narrow, by a few tenths of an eV or, in the widest, by over 2 eV, so levels may lie further from one edge or both than is given, and one just inside the true gap may be missed."], "on DD-RSH-CAM": ["Our DFT code then relaxed the perfect cell and seven of the defect's structures in DD-RSH-CAM, on the same lattice but without dispersion forces. The perfect cell's atoms moved by up to 0.01 Å, which gained 0.00 eV, and the defect's structures were given the same moves beforehand. The valence-band top and the gap of 3.36 eV are DD-RSH-CAM's by our DFT code for the crystal's own cell, whose atoms were relaxed likewise, but on a k-mesh and with its symmetry kept. That narrowed the gap by 0.01 eV. DD-RSH-CAM's share of exact exchange falls from 100% at short range to 18% at long range, which is the inverse of the crystal's electronic permittivity, and is half way between at 0.4 Å.", "A charge of +2 isn't counted, since in r²SCAN the last carrier at +2 lies on the host, and is repelled by the defect.", "At each structure's end our DFT code searched for a lower electronic state, with the net spin free. The atoms were held in that search, so it can miss a state that is lower only once they have moved. For the states that count it found none more than 0.03 eV lower.", "With r²SCAN+rVV10, VASP also relaxed the states that are stable or nearly so in a larger supercell, of 96 atoms whose images lie 15.8 Å apart, and corrected them likewise. That changed their energies by −0.01 eV at +2, −0.02 eV at +1, −0.04 eV at 0, −0.04 eV at −1, +0.01 eV at −2 and +0.09 eV at −3. DD-RSH-CAM wasn't run in that cell, and its energies at those charges are given the same changes. Any other charge takes the change of the nearest one that was repeated.", "As the Fermi level rises through the gap, the defect's charge seems to go from +2 to +1, then 0, then −1, then −2, then −3. (+2/+1) isn't settled, and came out 0.34 eV above the valence-band top and 3.01 eV below the conduction-band bottom. (+1/0) lies 1.89 eV above the valence-band top and 1.46 eV below the conduction-band bottom. (0/−1) lies 2.31 eV above the valence-band top and 1.05 eV below the conduction-band bottom. (−1/−2) lies 3.14 eV above the valence-band top and 0.22 eV below the conduction-band bottom. (−2/−3) lies 3.33 eV above the valence-band top and 0.02 eV below the conduction-band bottom.", "Counting from the valence-band top, the study from r²SCAN+rVV10's energies, in HSE06's gap of 2.8 eV, has (+2/+1) at 0.01 eV; (+1/0) at 1.62 eV; (0/−1) at 2.05 eV. That puts (+2/+1) 2.74 eV, (+1/0) 1.13 eV and (0/−1) 0.70 eV below HSE06's conduction-band bottom. Not all of that study's levels are settled.", "At a charge of +2, with one unpaired electron and 75% of the atoms' spin on four Te, it has 4 Te at 2.70 Å, where Cd had 4 Te at 2.84 Å. At a charge of +1, it has 4 Te at 2.75 to 2.78 Å, where Cd had 4 Te at 2.84 Å. At a charge of 0, with one unpaired electron and 60% of the atoms' spin on one As, it has 4 Te at 2.77 to 3.28 Å, where Cd had 4 Te at 2.84 Å, and lies 0.6 Å off the site. At a charge of −1, it has 3 Te at 2.79 to 2.82 Å, where Cd had 4 Te at 2.84 Å (of which 1 Te is now 3.78 Å away), and lies 1.1 Å off the site. At a charge of −2, with one unpaired electron and 65% of the atoms' spin on one As, it has 2 Te at 2.65 to 3.14 Å and 2 Mg at 2.74 Å, where Cd had 4 Te at 2.84 Å (of which 2 Te are now 4.01 to 4.04 Å away), and lies 2.0 Å off the site, and one Te atom has moved 1.2 Å away from the defect's site.", "The defect's own relaxation in DD-RSH-CAM gained 0.09 eV at +3, 0.03 eV at +2, 0.02 eV at +1, 0.01 eV at 0, 0.02 eV at −1, 0.01 eV at −2 and 0.01 eV at −3.", "At a charge of 0 the defect can capture a hole from the valence-band top, which frees 1.89 eV. The atoms then move, by 7.1 amu^½ Å in mass-weighted distance, and give 0.95 eV to phonons, so the emission peaks at 0.94 eV. Of that relaxation, 0.08 eV is the correction for the cell's size, mostly for the ions' polarisation beyond it. The motion and its forces are only those within the cell. By the forces that set off that motion, the phonons' mean energy is 17 meV, and so the Huang–Rhys factor is 55. That makes the band 0.30 eV wide at half its height in the cold, and 0.53 eV at 300 K. The two states' parabolas cross 0.23 eV up, which is the classical barrier to capture without light. Any error in DD-RSH-CAM's gap passes into these energies. Stiff modes rule the phonons' mean energy, so the Huang–Rhys factor is a lower bound. This hybrid's light, as it's calculated here, wasn't checked against measurement.", "That near the conduction-band bottom, and at so high a charge, (−1/−2) and (−2/−3) may not lie in the gap at all, given the error of the correction for the cell's size.", "The charge −2 is stable by only 0.09 eV, which is within this method's error, so it may not be stable at all.", "At a charge of −2 it has moved so far that it is really an interstitial beside a vacancy."]}, "run_times": ["HSE06 single point, with a search for lower states, in our DFT code, 2 runs (48 atoms): 136 to 160 s each on 8 vCPUs (AMD EPYC, Intel Xeon).", "HSE06 relaxation, with a search for lower states, in our DFT code, 8 runs (48 atoms): 78 to 1,061 s each on 8 vCPUs (AMD EPYC, Intel Xeon).", "HSE06 band edges of the host in our DFT code (8 atoms): 6 s on 16 vCPUs (AMD EPYC).", "HSE06 relaxation of the host's own cell in our DFT code (8 atoms): 12 s on 8 vCPUs (Intel Xeon).", "HSE06 band edges of the host in our DFT code (8 atoms): 13 s on 8 vCPUs (Intel Xeon).", "DD-RSH-CAM single point, with a search for lower states, in our DFT code, 2 runs (48 atoms): 216 to 444 s each on 8 vCPUs (AMD EPYC, Intel Xeon).", "DD-RSH-CAM relaxation, with a search for lower states, in our DFT code, 8 runs (48 atoms): 153 to 1,877 s each on 8 vCPUs (AMD EPYC, Intel Xeon).", "DD-RSH-CAM band edges of the host in our DFT code (8 atoms): 9 s on 16 vCPUs (AMD EPYC).", "DD-RSH-CAM relaxation of the host's own cell in our DFT code (8 atoms): 51 s on 8 vCPUs (Intel Xeon).", "DD-RSH-CAM band edges of the host in our DFT code (8 atoms): 52 s on 8 vCPUs (Intel Xeon).", "HSE06 single point of a reference in our DFT code, 2 runs (2 atoms): 17 to 28 s each on 8 vCPUs (AMD EPYC).", "r²SCAN+rVV10 single point, with a search for lower states, in our DFT code, 5 runs (48 atoms): 100 to 325 s each on 8 vCPUs (Intel Xeon).", "r²SCAN+rVV10 single point of a reference in our DFT code, 2 runs (2 atoms): 4 to 8 s each on 8 vCPUs (AMD EPYC, Intel Xeon).", "G₀W₀ of the host in our DFT code (8 atoms): 9 s on 16 vCPUs (AMD EPYC).", "G₀W₀ of a doped supercell in our DFT code, 2 runs (48 atoms): 159 to 633 s each on 16 vCPUs (Intel Xeon)."]}